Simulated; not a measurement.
{"formula": "Zr3Ni3Ga8", "space_group": "C2/m", "property": "optical response and colour of a metal", "method": {"name": "r²SCAN", "program": "dft", "known_error": "In our tests on 21 metals, its reflectance near 633 nm missed the measured one by 4 percentage points in the median, but by 19 to 28 in copper, TiN and AuAl₂, and in an earlier test by 38 in VN."}, "notes": ["The spectrum is that of independent particles, without local fields or spin–orbit coupling. The free electrons' damping isn't calculated, but taken as 0.1 eV. The transitions between bands are smeared by 0.1 eV, and their lifetimes, which would smooth peaks and dips, are left out.", "A reflectance is a flat surface's at normal incidence, and the colour is that of its mirror reflection in daylight. They and ε are means over polarisations. The film is free-standing and has that mean ε, and the sunlight is AM1.5G. The sphere is far smaller than the wavelength, and a value for a range is a mean over photon energy.", "The lowest plasmon is taken as the first energy at which ε₁ rises through zero with an ε₂ under 2, or under 5 if that zero is sharp. The strongest peak of energy loss can lie far higher. Over 8 eV ε₁ often grazes zero, so the plasmon can be many eV wide, and another zero could have counted. Its energy hasn't been tested against measurement."], "values": {"unscreened_plasma_energy_of_free_electrons_eV": 2.73, "least_unscreened_plasma_energy_over_polarisations_eV": 2.2, "polarisation_of_plasmon_and_onset": "in the direction in which the crystal conducts best", "lowest_plasmon_eV": 15.71, "interband_onset_eV": null, "reflectance_percent": {"450 nm": 51, "550 nm": 53, "633 nm": 53, "650 nm": 53}, "permittivity_at_633_nm": {"ε1": 7.2, "ε2": 24}, "interband_ε2": {"0.5 eV": 57, "0.75 eV": 43, "1 eV": 40, "1.25 eV": 33, "1.5 eV": 26, "2 eV": 24, "3 eV": 20, "5 eV": 12}, "colour_CIELAB": {"L*": 78, "a*": -1, "b*": 1, "C*": 1}, "sunlight_absorbed_by_an_opaque_piece_percent": 44, "daylight_through_a_10_nm_film_percent": 19, "width_of_hyperbolic_range_eV": 0.0, "absorption_of_a_small_sphere_in_water_um2_per_um3": {"400 to 700 nm": 11, "700 to 1350 nm": 4.5}, "mean_interband_ε2_from_800_to_2500_nm": 39}, "structure": {"cell": {"a": 14.861, "b": 4.048, "c": 9.016, "beta": 126.9}, "sites": [["Zr", "2a", 0, 0, 0], ["Zr", "4i", 0.2941, 0, 0.3065], ["Ni", "2c", 0, 0, 0.5], ["Ni", "4i", 0.3498, 0, 0.7035], ["Ga", "4i", 0.1417, 0, 0.8501], ["Ga", "4i", 0.15, 0, 0.4303], ["Ga", "4i", 0.3499, 0, 0.9601], ["Ga", "4i", 0.5004, 0, 0.325]], "relaxed_in": "r²SCAN", "starting_structure": "a calculated one from the Alexandria database"}, "ground_state": {"method": "r²SCAN", "program": "dft", "energy_above_hull_meV_per_atom": 93, "magnetic_order": "none"}, "notes_on_the_results": {"notes": ["The free electrons' plasma energy is 2.73 eV (3.0 along b, 2.9 at 12° from c and 2.2 at 49° from a). The plasmon is given for light polarised in the direction in which the crystal conducts best. That polarisation's ε₁ first rises through zero at 0.72 eV, but with an ε₂ of 51 that is too damped to count as a plasmon. The lowest zero that is sharp, or has little loss, is the plasmon at 15.71 eV.", "For light polarised in the direction in which the crystal conducts best, the ε₂ of the transitions between bands is already over 1 at 0.3 eV, the lowest energy that is looked at, so no onset is given. A clear window, in which it stays under 1 just above the plasmon, is looked for only where the plasmon lies under 5 eV.", "At 633 nm, depending on the polarisation, the reflectance runs from 51 to 55%, a contrast of 4 points.", "The absorption of a small sphere of it in water has no strong, clear peak between 0.5 and 5 eV, but rises to 44 μm² per μm³ by 5 eV. The sphere's plasmon needs ε₁ near −3.5 and a small ε₂.", "From 3.13 eV to 3.79 eV, ε₁ is negative for one polarisation and positive for another, and that is the widest of several such stretches. But to count as hyperbolic it has to be larger in size than ε₂ in both, and no such range is 0.05 eV wide. Within that stretch it comes nearest at 3.26 eV, where ε is −1.7 + 20i at 50° from c and 1.5 + 19i at 13° from a."]}, "run_times": {"this_property": ["r²SCAN single point with independent-particle optics (14 atoms, 288 k-points, 195 bands, k·p interpolation between the k-points): 2.2 min on 16 vCPUs (Intel Xeon)."]}}